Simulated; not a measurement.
{"formula": "Tl3CeBi3S8", "space_group": "R-3m", "property": "spin–orbit splittings at the band edges", "method": {"name": "r²SCAN with spin–orbit coupling", "program": "dft", "known_error": "In our tests on 11 semiconductors with no atom heavier than tellurium, r²SCAN's split-off energies were typically 5% under the measured ones (in Carrier and Wei, arXiv:cond-mat/0403409), while its gaps are usually too narrow, and its spin splittings have had only one test against measurement (Sakano et al., arXiv:1205.3005)."}, "notes": ["The bands, and so the gap, were made self-consistent with spin–orbit coupling, with no atom moved.", "The crystal has an inversion, which with time reversal keeps every level twofold, so no band's spins are split.", "The remaining notes are on the crystal's structure and ground state.", "r²SCAN leaves the 4f electron of trivalent Ce at the Fermi level, which can make an insulator a metal. A partly filled 4f shell has several states in r²SCAN, and a calculation can end in one that is up to 0.1 eV per atom above the lowest.", "Without spin–orbit coupling, the gap in r²SCAN+rVV10 of a compound of Pb, Bi or Po can be far wider than the real one, as it is in PbTe and Bi₂Te₃.", "With spin–orbit coupling a gap in r²SCAN+rVV10 is usually too narrow, so it needn't be nearer the real one than the gap without."], "caution": "The crystal's structure or ground state is in some doubt; see the notes after the results.", "values": {"r²SCAN_gap_without_the_coupling_eV": 0.51, "r²SCAN_gap_with_the_coupling_eV": 0.4, "valence_top_at": "Γ", "conduction_bottom_at": "Γ", "valence_spin_splitting_meV": 0, "valence_spin_splitting_coefficient_α_eV_Å": 0, "conduction_spin_splitting_meV": 0, "conduction_spin_splitting_coefficient_α_eV_Å": 0}, "structure": {"cell": {"a": 8.139, "c": 22.18}, "sites": [["Tl", "9d", 0.5, 0, 0.5], ["Ce", "3a", 0, 0, 0], ["Bi", "9e", 0.5, 0, 0], ["S", "6c", 0, 0, 0.2624], ["S", "18h", 0.1621, 0.8379, 0.0684]], "relaxed_in": "r²SCAN+rVV10", "starting_structure": "a calculated one from the Alexandria database"}, "ground_state": {"method": "r²SCAN+rVV10", "program": "dft", "energy_above_hull_meV_per_atom": 32, "magnetic_order": "none"}, "notes_on_the_results": {"notes": ["Without the coupling, neither edge is a threefold level that lies clear of the other bands, so no split-off energy is given.", "The remaining notes are on the crystal's structure and ground state.", "Its Ce comes out tetravalent, with no moment, which is doubtful in a compound without N, O, F or Cl: in our tests Ce was trivalent in all 30 such compounds that had a gap and a measured structure, though most of their formulas ask for that. So the real crystal, if it exists, may have moments on Ce, and then a narrower gap or none, whatever the method's usual error."]}, "run_times": {"this_property": ["r²SCAN single point, 2 runs (15 atoms): 7 s (25 k-points) and 10 s (98 k-points) on 4 vCPUs (Intel Xeon).", "r²SCAN single point with band energies (15 atoms, 4×4×4 k-mesh, bands at 50 k-points): 12 s on 16 vCPUs (Intel Xeon).", "r²SCAN single point with band energies (15 atoms, 4×4×4 k-mesh, bands at 3 k-points): 14 s on 4 vCPUs (Intel Xeon).", "r²SCAN+SOC single point with band energies (15 atoms, 50 k-points, with a search for the band edges over many further k-points): 21 s on 16 vCPUs (Intel Xeon).", "Together these used 11 vCPU-minutes."]}}